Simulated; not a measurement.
{"formula": "Na2Ga2GeSe6", "space_group": "Fdd2", "property": "surface energy and band edges", "of": {"face": "(1 0 0)", "termination": "Na, with Se (out of GaSe) at 0.31 Å, Ga (out of GaSe) at 0.72 Å and Se at 1.37 Å beneath it as cut"}, "method": {"name": "r²SCAN+rVV10 on a slab", "program": "dft"}, "notes": ["The cut isn't flat, but goes round some atoms.", "The cut breaks 9.0 Na–Se (2.91 to 3.72 Å) and 4.5 Ga–Se (2.41 to 2.44 Å) bonds per nm², for the two new faces together.", "The slab is bare and stoichiometric. A learned potential (PET-OMat) chose its cut and starting positions, from which r²SCAN+rVV10 relaxed it, with its middle held.", "The remaining notes are on the crystal's structure and ground state.", "The gap in r²SCAN+rVV10 is typically 20 to 30% too narrow, by our tests."], "caution": "Some of these results are doubtful; see the notes after them.", "structure": {"cell": {"a": 13.199, "b": 23.62, "c": 7.531}, "sites": [["Na", "16b", 0.084, 0.2042, 0], ["Ga", "16b", 0.1112, 0.1164, 0.538], ["Ge", "8a", 0, 0, 0.2481], ["Se", "16b", 0.0459, 0.4223, 0.5705], ["Se", "16b", 0.0621, 0.3594, 0.0773], ["Se", "16b", 0.1078, 0.2716, 0.6759]], "relaxed_in": "r²SCAN+rVV10", "starting_structure": "a calculated one from the Materials Cloud three-dimensional crystals database, as copied in the data set Massive Atomic Diversity", "slab": {"atoms": 44, "thickness_A": 13.2, "surface_cell": {"a": 7.53, "b": 12.4, "gamma": 107.7}}}, "values": {"surface_energy_J_per_m2": null, "ionisation_energy_eV": null, "electron_affinity_eV": null}, "ground_state": {"method": "r²SCAN+rVV10", "program": "dft", "energy_above_hull_meV_per_atom": 0, "magnetic_order": "none"}, "notes_on_the_results": {"notes": ["More than 3.5 Å below the face, neighbouring atoms move 0.9 Å against each other as the slab relaxes, so it may no longer be a piece of this crystal. So its figures are unreliable, and none is given as a value."], "on_the_method": {"known_error": "None applies, since it gives no value."}}, "run_times": {"this_property": ["The learned potential PET-OMat, first guess at the structure, which DFT may not use (22 atoms): 8 s on 4 vCPUs (AMD EPYC).", "The learned potential PET-OMat, screening and relaxations of candidate slabs, 6 runs: from 69 s (at most 128 atoms, 1 face) to 7.4 min (at most 128 atoms, 13 faces) on 16 vCPUs, summing to 17 min.", "r²SCAN+rVV10 single point, 37 runs: from 20 s (22 atoms, 24 k-points) to 17 min (132 atoms, 20 k-points, cell with vacuum) on 16 vCPUs, summing to 2.4 h.", "r²SCAN+rVV10 single point, 4 runs (22 atoms): from 45 s (24 k-points) to 91 s (30 k-points) on 4 vCPUs (Intel Xeon), summing to 4.4 min.", "r²SCAN+rVV10 relaxation in a fixed cell, 8 runs (6 k-points, cell with vacuum): from 81 s (44 atoms, 8 steps) to 5.4 min (88 atoms, 8 steps) on 16 vCPUs (Intel Xeon), summing to 25 min.", "r²SCAN+rVV10 single point with band energies, 3 runs (6 k-points, bands at 17 k-points, cell with vacuum): from 2.9 min (66 atoms) to 7.9 min (88 atoms) on 16 vCPUs (Intel Xeon), summing to 16 min.", "r²SCAN+rVV10 single point with band energies, 2 runs (22 atoms, bands at 1 k-point): 35 s (12 k-points) and 38 s (15 k-points) on 4 vCPUs (Intel Xeon).", "HSE06 single point with band energies (22 atoms, 15 k-points, bands at 1 k-point): 60 s on 16 vCPUs (Intel Xeon).", "HSE06 single point (44 atoms, 2 k-points, cell with vacuum): 97 s on 16 vCPUs (Intel Xeon).", "Together these used 55 vCPU-hours.", "These runs were for 10 cuts of its faces together."]}}